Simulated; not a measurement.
{"formula": "LaCo8P5", "space_group": "Pmmn", "property": "a calculation that gave no result", "of": {"calculation": "magnetocrystalline anisotropy", "settings": {"functional": "r2SCAN", "self-consistent": false}}, "method": {"name": "magnetocrystalline anisotropy, for the crystal as relaxed in r²SCAN", "program": "dft"}, "notes": ["The remaining notes are on the crystal's structure and ground state.", "r²SCAN puts the magnetic metals Cr, Fe and Co too low in energy beside many of their compounds, so one that has been made can seem unstable, most of all where that element is among its competing phases.", "r²SCAN can give a metal moments that are too large, or that the real one lacks, and can choose the wrong order."], "structure": {"origin_choice": 2, "cell": {"a": 3.585, "b": 10.375, "c": 9.219}, "sites": [["La", "2a", 0.25, 0.25, 0.1756], ["Co", "2a", 0.25, 0.25, 0.8437], ["Co", "2b", 0.25, 0.75, 0.5438], ["Co", "4e", 0.25, 0.0064, 0.8901], ["Co", "4e", 0.25, 0.0817, 0.4812], ["Co", "4e", 0.25, 0.6048, 0.3029], ["P", "2a", 0.25, 0.25, 0.6107], ["P", "4e", 0.25, 0.5592, 0.6607], ["P", "4e", 0.25, 0.6306, 0.0672]], "relaxed_in": "r²SCAN", "starting_structure": "a measured one from the Crystallography Open Database"}, "ground_state": {"method": "r²SCAN", "program": "dft", "energy_above_hull_meV_per_atom": 13, "magnetic_order": "antiferromagnetic"}, "notes_on_the_results": {"notes": ["The anisotropy is not settled, since the spins' response to spin–orbit coupling comes out unstable. An unstable response may be the method's fault, or the calculated collinear order may be no minimum."]}, "run_times": {"this_calculation": ["r²SCAN single point with force-theorem magnetic anisotropy, stopped by an error, 2 runs (56 atoms, 54 k-points, spin-polarised): 11 to 12 min each on 16 vCPUs (AMD EPYC).", "r²SCAN single point with force-theorem magnetic anisotropy, stopped by an error (56 atoms, 54 k-points, spin-polarised): 36 min on 32 vCPUs (Intel Xeon).", "Together these used 26 vCPU-hours."]}}